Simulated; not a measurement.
{"formula": "Fe2Sc3B2N3", "space_group": "I4/mmm", "property": "optical response and colour of a metal", "method": {"name": "r²SCAN", "program": "dft", "known_error": "In our tests on 21 metals, its reflectance near 633 nm missed the measured one by 4 percentage points in the median, but by 19 to 28 in copper, TiN and AuAl₂, and in an earlier test by 38 in VN."}, "notes": ["The spectrum is that of independent particles, without local fields or spin–orbit coupling. The free electrons' damping isn't calculated, but taken as 0.1 eV. The transitions between bands are smeared by 0.1 eV, and their lifetimes, which would smooth peaks and dips, are left out.", "A reflectance is a flat surface's at normal incidence, and the colour is that of its mirror reflection in daylight. They and ε are means over polarisations. The film is free-standing and has that mean ε, and the sunlight is AM1.5G. The sphere is far smaller than the wavelength, and a value for a range is a mean over photon energy.", "These are the figures of the magnetic order that is given, and can change much with that order. The plasma energy and colour can be far off if the moments are false.", "The lowest plasmon is taken as the first energy at which ε₁ rises through zero with an ε₂ under 2, or under 5 if that zero is sharp. The strongest peak of energy loss can lie far higher. Over 8 eV ε₁ often grazes zero, so the plasmon can be many eV wide, and another zero could have counted. Its energy hasn't been tested against measurement.", "The remaining notes are on the crystal's structure and ground state.", "r²SCAN can give a metal moments that are too large, or that the real one lacks, and can choose the wrong order."], "caution": "The crystal's structure or ground state is in some doubt; see the notes after the results.", "values": {"unscreened_plasma_energy_of_free_electrons_eV": 3.06, "least_unscreened_plasma_energy_over_polarisations_eV": 2.27, "polarisation_of_plasmon_and_onset": "across c", "lowest_plasmon_eV": 12.16, "interband_onset_eV": null, "reflectance_percent": {"450 nm": 42, "550 nm": 43, "633 nm": 38, "650 nm": 37}, "permittivity_at_633_nm": {"ε1": 12, "ε2": 9.5}, "interband_ε2": {"0.5 eV": 6.5, "0.75 eV": 33, "1 eV": 15, "1.25 eV": 8.6, "1.5 eV": 7.2, "2 eV": 10, "3 eV": 12, "5 eV": 6.5}, "colour_CIELAB": {"L*": 71, "a*": -4, "b*": 0, "C*": 4}, "sunlight_absorbed_by_an_opaque_piece_percent": 57, "daylight_through_a_10_nm_film_percent": 30, "width_of_hyperbolic_range_eV": 0.0, "absorption_of_a_small_sphere_in_water_um2_per_um3": {"400 to 700 nm": 13, "700 to 1350 nm": 8.2}, "mean_interband_ε2_from_800_to_2500_nm": 15}, "structure": {"cell": {"a": 3.254, "c": 19.663}, "sites": [["Fe", "4d", 0, 0.5, 0.25], ["Sc", "2a", 0, 0, 0], ["Sc", "4e", 0, 0, 0.3844], ["B", "4e", 0, 0, 0.1827], ["N", "2b", 0, 0, 0.5], ["N", "4e", 0, 0, 0.1085]], "relaxed_in": "r²SCAN", "starting_structure": "a calculated one from the Alexandria database"}, "ground_state": {"method": "r²SCAN", "program": "dft", "energy_above_hull_meV_per_atom": 111, "magnetic_order": "ferromagnetic", "kind_of_order_is_decided_in_this_method": false}, "notes_on_the_results": {"notes": ["The free electrons' plasma energy is 3.06 eV (3.4 across c and 2.3 along c). The plasmon is given for light polarised across c, where the crystal conducts best. That polarisation's ε₁ first rises through zero at 0.54 eV, but with an ε₂ of 20 that is too damped to count as a plasmon. The lowest zero that is sharp, or has little loss, is the plasmon at 12.16 eV.", "Up to 8 eV, the mean ε₂ of the transitions between bands has local peaks of 34 at 0.8 eV, 16 at 2.4 eV and 7.8 at 6.7 eV. For light polarised across c, the ε₂ of the transitions between bands is already over 1 at 0.3 eV, the lowest energy that is looked at, so no onset is given. A clear window, in which it stays under 1 just above the plasmon, is looked for only where the plasmon lies under 5 eV.", "At 633 nm, depending on the polarisation, it reflects 35% across c and 44% along c, a contrast of 9 points.", "Between 0.5 and 5 eV, a small sphere of it in water absorbs with its most prominent peak at 1.35 eV, where its cross-section for each volume is 10 μm² per μm³ and ε is −0.26 + 9.1i for the polarisation that absorbs most. By 5 eV that cross-section has risen further, to 49. The sphere's plasmon needs ε₁ near −3.5 and a small ε₂.", "From 3.00 eV to 4.09 eV, ε₁ is negative for one polarisation and positive for another, and that is the widest of several such stretches. But to count as hyperbolic it has to be larger in size than ε₂ in both, and no such range is 0.05 eV wide. Within that stretch it comes nearest at 3.92 eV, where ε is 3.7 + 7.7i across c and −1.4 + 8.4i along c.", "The remaining notes are on the crystal's structure and ground state.", "The magnetic order is undecided, since the lowest states are too close to rank with confidence."]}, "run_times": {"this_property": ["r²SCAN single point with independent-particle optics (10 atoms, 1,024 k-points, 512-point k-mesh for the optics, 107 bands, k·p interpolation between the k-points, spin-polarised): 29 s on 16 vCPUs (AMD EPYC)."]}}